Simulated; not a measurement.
{"formula": "CsYbCoS3", "space_group": "Cmcm", "property": "orbital make-up of the electronic states", "method": {"name": "r²SCAN+rVV10, with Löwdin's projections of the states", "program": "our DFT code", "known_error": "In our tests on 61 crystals, our DFT code and VASP agreed within 0.05 eV on a centre and 1 point on a share nine times in ten, but another choice of orbitals often changes a share by 10 to 60% of itself, and typically moves a centre by 0.1 eV, or by 0.3 for an early metal's d and 0.7 for a metal's p."}, "notes": ["Our DFT code projects the states on free atoms' orbitals, made orthogonal by Löwdin's method, and our own script averages over energy, so counts and shares are approximate.", "A shell's centre is the mean energy of the middle 80% of its filled states, over all its element's atoms, and its marks are the means around their 10% and 90% points. Its count includes its share of the bonds, so a formally empty shell has one too.", "Energies are from the Fermi level, and states are counted down to −12 eV, or −17 for Cs 5p, Yb 5d and S 3p. A shell may have gaps between its marks, so its centre is a mean and needn't be a level. Weight in a distant band can pull a mark far out, and the centre too.", "Densities of states are of both spins, and are converged to about 5%, except beside narrow peaks and in dips. Those at the Fermi level are averaged over about 0.1 eV, so beside a steep edge they take in its tail.", "The empty d shell of Cs isn't projected on, though those of Ca, Sr and Ba are. So the other atoms' figures take in part of that weight, and can read up to about a fifth higher than they would beside one of those three.", "The rest of the states lies in shells that aren't named, such as most elements' outer s, or in no orbital, as between the atoms. Most metals' empty p shells aren't projected on, so their neighbours' counts and shares take in part of that weight.", "The d shell of Yb is wide enough to take in part of the neighbours' states, so its weight in the filled states and at the Fermi level can be too high.", "These states are calculated without spin–orbit coupling, which would split Cs 5p and Yb 4f.", "The remaining notes are on the crystal's structure and ground state.", "r²SCAN binds trivalent Yb too weakly, by about 0.6 eV for each Yb atom beyond its usual error, and divalent YbCl₂ by 0.4, in our tests against measurement. It also puts Yb's filled 4f levels too high, which narrows the gap of a compound of divalent Yb or closes it.", "r²SCAN+rVV10 can give a metal moments that are too large, or that the real one lacks, and can choose the wrong order."], "caution": "The crystal's structure or ground state is in some doubt; see the notes after the results.", "values": {"filled_shells": {"Cs 5p": {"electrons_per_atom": 6.0, "centre_eV": -8.17, "lower_mark_eV": -8.6, "upper_mark_eV": -7.7}, "Yb 5d": {"electrons_per_atom": 2.1, "centre_eV": null, "lower_mark_eV": null, "upper_mark_eV": -1.3}, "Yb 4f": {"electrons_per_atom": 13.3, "centre_eV": -1.53, "lower_mark_eV": -2.3, "upper_mark_eV": -0.8}, "Co 3d": {"electrons_per_atom": 7.4, "centre_eV": -2.67, "lower_mark_eV": -4.4, "upper_mark_eV": -0.5}, "S 3p": {"electrons_per_atom": 4.8, "centre_eV": -2.57, "lower_mark_eV": -4.4, "upper_mark_eV": -0.8}}, "states_at_the_fermi_level_per_eV_per_atom": 0.51, "mean_states_per_eV_per_atom_in_ranges_from_the_fermi_level": {"−1.5 to 0 eV": 1.19, "−0.3 to 0 eV": 0.67, "0 to 0.3 eV": 0.54, "0 to 1.5 eV": 0.32}, "shares_at_the_fermi_level_percent": {"Yb 4f": 65, "S 3p": 21, "Co 3d": 13, "Yb 5d": 1, "the rest": 1}, "states_at_the_fermi_level_per_eV_per_atom_of_its_element": {"Yb 5d": 0.023, "Yb 4f": 1.97, "Co 3d": 0.39, "S 3p": 0.21}}, "structure": {"cell": {"a": 3.918, "b": 15.216, "c": 10.36}, "sites": [["Cs", "4c", 0, 0.263, 0.25], ["Yb", "4a", 0, 0, 0], ["Co", "4c", 0, 0.5372, 0.25], ["S", "4c", 0, 0.9527, 0.25], ["S", "8f", 0, 0.386, 0.5639]], "relaxed_in": "r²SCAN+rVV10", "starting_structure": "a calculated one from the Materials Project"}, "ground_state": {"method": "r²SCAN+rVV10", "program": "our DFT code", "energy_above_hull_meV_per_atom": 0, "magnetic_order": "antiferromagnetic"}, "notes_on_the_results": {"notes": ["Part of Yb 5d lies far down, among the s bands, which pull its lower mark down to −12.5 eV, and can pull its centre too, which comes out at −5.15 eV, so neither is given as a value.", "Within 1.5 eV of the Fermi level the density of states, per eV and atom and averaged over about 0.1 eV, is highest (2.30) at the lower end of that range. Unaveraged, it is under 0.002, as in a gap or a very light band, from about +0.25 to +1.00 eV.", "The remaining notes are on the crystal's structure and ground state.", "With an open 4f shell on Yb, the crystal may really have a gap: in our tests r²SCAN left none in NaYbS₂, to which HSE06 gave 2.2 eV."]}, "run_times": {"this_property": ["Our DFT code, r²SCAN+rVV10 single point with density of states (24 atoms, 100 k-points, 567-point k-mesh for the density of states, spin-polarised): 13 min on 16 vCPUs (AMD EPYC)."]}}